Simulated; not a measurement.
{"formula": "YCuMgSe3", "space_group": "P2_1/m", "property": "effective masses", "method": {"name": "r²SCAN without spin–orbit coupling or phonons, as the bare bands' conductivity masses, averaged over each edge's carriers at 300 K", "program": "The DFT code and BoltzTraP2 26.3.1", "known_error": "In our tests against HSE06 with spin–orbit coupling, r²SCAN's mean masses were 8% off for the electrons of 12 semiconductors and 13% off for the holes of nine, which were mostly too light."}, "notes": ["A carrier's mass is the harmonic mean over directions.", "The distance to the next band is the least at one k-point, among the states within 0.1 eV of the edge.", "Values are capped at 50 mₑ. A heavier mass is only rough, and the interpolation's noise can make it far too light.", "Coordinates of k are in the reciprocal axes of the conventional cell.", "The remaining notes are on the crystal's structure and ground state.", "r²SCAN puts Cu's and Ag's filled d levels too high, so such a compound's gap is typically 0.6 to 1.1 eV too narrow, and can close."], "structure": {"cell": {"a": 7.86, "b": 3.864, "c": 8.672, "beta": 102.26}, "sites": [["Y", "2e", 0.185, 0.25, 0.2451], ["Cu", "2e", 0.0768, 0.25, 0.5764], ["Mg", "2e", 0.6618, 0.25, 0.1612], ["Se", "2e", 0.0919, 0.25, 0.8615], ["Se", "2e", 0.5824, 0.25, 0.8463], ["Se", "2e", 0.7506, 0.25, 0.4873]], "relaxed_in": "r²SCAN", "starting_structure": "a calculated one from the Alexandria database"}, "values": {"electron_mass_mₑ": 0.45, "electron_masses_by_direction_mₑ": {"along a": 0.29, "along b": 0.39, "normal to the ab plane": 1.4}, "electron_density_of_states_mass_mₑ": 0.53, "effective_density_of_conduction_states_at_300_K_per_cm3": 9.6e+18, "conduction_bottom_at": "zone-boundary point k = (0, 0, 0.5)", "distance_to_the_next_conduction_band_eV": 0.41, "hole_mass_mₑ": 0.92, "hole_masses_by_direction_mₑ": {"along b": 0.34, "at 2° from a": 3.5, "at 2° from the normal to the ab plane": "over 50"}, "hole_density_of_states_mass_mₑ": 2.4, "effective_density_of_valence_states_at_300_K_per_cm3": 9.6e+19, "valence_top_at": "Γ", "distance_to_the_next_valence_band_eV": 0.22}, "ground_state": {"method": "r²SCAN", "program": "dft", "energy_above_hull_meV_per_atom": 24, "magnetic_order": "none"}, "notes_on_the_results": {"notes": ["Holes, whose edge lies at Γ: 0.34 mₑ along b, 3.46 at 2° from a and 79 at 2° from the normal to the ab plane, with a harmonic mean of 0.92. Their density-of-states mass, with all bands and valleys, is 2.44 mₑ. At the edge's own wavevector, the next band lies 0.31 eV lower. Among the states within 0.1 eV of the edge, that vertical distance falls to about 0.22 eV."]}, "run_times": {"this_property": ["r²SCAN single point with band energies, 2 runs (12 atoms, 36 k-points): 12 s (bands at 1 k-point) and 23 s (bands at 64 k-points) on 4 vCPUs (AMD EPYC).", "r²SCAN single point with band energies, 5 runs (12 atoms, 36 k-points): from 11 s (bands at 169 k-points) to 16 s (bands at 320 k-points) on 16 vCPUs (AMD EPYC), summing to 70 s.", "BoltzTraP2, band interpolation and Boltzmann transport (12 atoms, 5 bands, 667 irreducible k-points): 22 s on 4 vCPUs (AMD EPYC).", "Together these used 22 vCPU-minutes."]}}